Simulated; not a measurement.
{"step": "Mo(PhEt)2* + O* → Mo(PhEt)* + cyclo[C(CH2CH3)(O)CHCHCHCHCH]*", "covered_by": "O*, 13 in the cell, or 7.8 a nm²", "abbreviations": {"PhEt": "ethylbenzene, C8H10"}, "face": "Mo(321)", "about": "Part of a network of reactions for the thermal atomic layer deposition of Mo on itself. The slab was cut from the crystal at rev-vdW-DF2's lattice (a = 3.149 Å), and is 8.2 Å thick, with its lowest 45% of atoms held. It has narrow (110) terraces, between close-packed steps. In rev-vdW-DF2's tests of this slab with Cl, CO and an adatom, a finer k-mesh than the energies' moved an energy of adsorption by up to 0.02 eV (0.9%), a wider cell (where the site was the same) by 0.010 eV (0.5%), and more held layers by 0.007 eV (0.4%), where the percentages are of those energies' mean size.", "method": "Plane-wave PAW DFT in our DFT code. rev-vdW-DF2 made the structures and vibrations, from starts that learned potentials proposed, and r²SCAN+rVV10, optB88-vdW and RPBE are single points on those structures. optB88-vdW is close kin to rev-vdW-DF2, so their agreement shows little. RPBE has no dispersion, so it binds large fragments too weakly, to the slab and to each other. A star marks what is adsorbed. Energies are electronic, with no zero-point energy unless they say so. PET-MAD ran with D3 dispersion. The slab is Mo99, with its lowest 45 atoms held, in a cell of 1.67 nm² by 27.5 Å, with a dipole correction. Its k-mesh is 2×2 shifted for structures and 2×2 shifted for energies, which are extrapolated from a Gaussian smearing of 0.2 eV. Each energy had a search for lower electronic states. rev-vdW-DF2's also tested for a magnet, and the other methods have spin only where it found one. In a bond or a structure the slab's atoms are marked (s) and the layer's (l), and z is from the slab's highest atom under the layer alone. Atoms count as bonded within 1.22 times the sum of their covalent radii plus 0.1 Å, and hollows of different stacking aren't told apart. Wavenumbers are with the slab held still, so by the reduced mass the stretch of a bond to one of its atoms is too low, by up to about half where that atom is much the lighter. The layer is held still too, so the stretch of a heavy atom's bond to one of its light atoms can be several times too low. The layer's copies are spectators, and whatever the equation names is added to them. Every structure has that same count, which stay whole on the slab but are arranged anew, and its energy is taken against the layer alone, as its own search arranged it, which needn't be the lowest way. What is added can squeeze the spectators into the rest of a small cell, which can cost more than on a wide face at this coverage. Only a metal atom that is added, bare or in a complex, may bond to spectators, and not if one of its ligands is their like. Any other bond to one counts as another species, and so as another step. Whether such a layer would form, or last at a process's temperature, isn't tested here. Each reactant and product is at its lowest found, in a cell of its own with the whole layer. But Mo(PhEt)2* was sought by landing the free molecule, so a lower form may lie behind a barrier. A path may pass through such a form, and the values still count from the given one.", "the_layer_alone_in_rev-vdW-DF2": {"copies_by_their_bonds": {"O to 3 Mo": 13}}, "search": "The learned potential PET-MAD began 64 scans, tried tops in 96 further arrangements of the spectators, and refined the lowest. Another search began from a low pose of Mo(PhEt)2* that DFT had relaxed. DFT tried only the lowest few paths, and a lower one may exist. Moves between sites, of the spectators too, are taken to be faster than the step.", "known_errors": ["Against 15 barriers of small molecules on Ru, Rh, Ir and NiAl, derived from measurements (three are those of functionals that match molecular beams, one of them RPBE), the mean absolute error was 0.41 eV (46% of the mean size) in rev-vdW-DF2, 0.50 (55%) in r²SCAN+rVV10, 0.35 (39%) in optB88-vdW and 0.16 (18%) in RPBE. On average rev-vdW-DF2 put the 7 from the gas 0.56 eV (77%) too low, the 5 splittings on the surface 0.29 eV (31%) too low and the 3 recombinations 0.28 eV (22%) too high. In rev-vdW-DF2, 29 differences between them of over 0.2 eV (0.87 on average) were 58% off, and 86% had the right sign. So rev-vdW-DF2 missed our pass mark (0.2 eV and 25%, with differences under 50% off and 85% right in sign). RPBE met it. Trends between faces are barely tested. No measured case had a halogen, a precursor or a large ligand, or was on Mo or a silicide.", "In all 26 whole reactions that were checked against tabulated enthalpies (of metal halides, carbonyls and RuO₄), all four methods put the way from the gaseous precursor to the film too far uphill, by a mean 1.6 to 1.9 eV a molecule (47% to 57% of the mean size). Their spread doesn't show this error, and how it's shared among the steps is unknown.", "That check is of clean faces. Among spectators only two values were checked, water's binding among O on Ru and CO's barrier to burning among O on Rh (with 0.44 of a layer, against the measured 0.5), and the mean absolute error was 0.18 eV (20% of the mean size) in rev-vdW-DF2, 0.33 (37%) in r²SCAN+rVV10, 0.18 (21%) in optB88-vdW and 0.27 (30%) in RPBE. These are too few for a pass.", "A lower arrangement may exist. A fragment that is no step's reactant has seldom had such a start.", "Of 161 random states and tops on covered faces, a search twice as long from another seed found one lower by over 0.1 eV for 29 (18%), by 1.12 eV at most, and only a higher one for 25. It found one for 1 of the 2 that had none.", "In 14 random cases with no spin in the narrower cells, VASP's r²SCAN+rVV10 gave the saddles' heights over their two ends within 0.008 eV of this program's on average (1.0% of their mean size), and 0.04 eV at worst."], "outcome": "On the lowest proposed path DFT couldn't converge this step's saddle, so the barrier is only an estimate, which may be too high or too low. The top is no stationary point: DFT relaxed it with its reacting coordinates held where PET-MAD's path was highest, and with springs on any other bond within the adsorbate that was about to part. ", "top_above_the_reactants_eV": {"clean": {"rev-vdW-DF2": 2.32, "r²SCAN+rVV10": 2.44, "optB88-vdW": 2.17, "RPBE": 2.45}}, "in_rev-vdW-DF2": {"apart": {"Mo(PhEt)2*": "Mo to 6 Mo; C to 1 Mo (×4); C to 2 Mo (×2)", "O*": "O to 3 Mo"}, "at_the_top": {"bonds_to_the_slab_Å": {"Mo1–Mo(s)": [3.0], "C10–Mo(s)": [2.32], "C12–Mo(s)": [2.28], "C14–Mo(s)": [2.38, 2.4], "H15–Mo(s)": [2.05], "C16–Mo(s)": [2.54], "O38–Mo(s)": [1.92, 1.96, 2.22]}, "own_bonds_Å": {"C2–C6": 1.52, "C6–C9": 1.51, "C9–C10": 1.46, "Mo1–C12": 2.45, "C10–C12": 1.5, "Mo1–H13": 1.9, "C12–H13": 1.21, "Mo1–C14": 2.22, "C12–C14": 1.5, "Mo1–H15": 2.16, "C14–H15": 1.17, "Mo1–C16": 2.37, "C14–C16": 1.48, "C9–C18": 1.39, "C16–C18": 1.44, "C20–C24": 1.53, "Mo1–C27": 2.4, "C24–C27": 1.51, "Mo1–C28": 2.25, "C27–C28": 1.43, "Mo1–C30": 2.26, "C28–C30": 1.44, "Mo1–C32": 2.32, "C30–C32": 1.41, "Mo1–C34": 2.24, "C32–C34": 1.42, "Mo1–C36": 2.32, "C27–C36": 1.41, "C34–C36": 1.44}, "bader_charge_e": -1.24, "bader_charges_e": {"Mo1": 1.26, "C2": 0.03, "C6": 0.06, "C9": -0.04, "C10": -0.19, "C12": -0.29, "C14": -0.47, "C16": -0.26, "C18": -0.08, "C20": 0.02, "C24": 0.06, "C27": -0.06, "C28": -0.16, "C30": -0.12, "C32": -0.08, "C34": -0.14, "C36": -0.14, "O38": -1.04}, "work_function_eV": {"the_layer_alone": 4.84, "with_it": 3.99}, "wavenumbers_cm-1": "45 56 58 71 96 105 120 134 141 162 182 193 205 210 231 252 267 272 275 328 337 347 359 368 394 402 421 460 479 492 506 528 539 560 563 601 605 611 622 730 737 753 756 783 794 807 818 832 849 866 876 889 926 959 960 966 979 983 994 1009 1045 1052 1057 1063 1087 1113 1118 1133 1143 1158 1218 1240 1243 1257 1270 1287 1313 1319 1353 1356 1365 1369 1392 1399 1416 1434 1443 1448 1449 1453 1456 1465 1489 1494 1871 2166 2874 2914 2940 2946 2957 2985 3004 3007 3012 3018 3029 3071 3079 3083 3095 3099 3107 3119", "to_the_nearest_spectators_Å": ["Mo1–O(l) 2.09", "H17–O(l) 2.31", "H8–O(l) 2.31"]}}, "notes": ["Mo(PhEt)2* is bound differently on the clean face (Mo to 6 Mo; C to 1 Mo (×4); C to 2 Mo (×5); H to 1 Mo), so the two faces' values are of unlike states.", "Some of the clean face's values are from a cell of another width."], "doubts": ["Some of these results are doubtful; see the notes after them."], "notes_on_the_results": {"doubts": ["Mo(PhEt)2* has a pose 0.37 eV lower in rev-vdW-DF2 that counts as broken, though its Mo–C distance is only 2.87 Å, so its energy depends on where a bond is taken to end.", "Mo(PhEt)2* has a ring that lies on the surface, and holds its Mo by only one carbon, so it's well on the way to splitting.", "In rev-vdW-DF2 2 of 4 starts of Mo(PhEt)2* didn't stay as they were. The lowest of those became Mo(PhEt)* + PhEt*, 0.37 eV below the given state, which may be short-lived.", "Mo(PhEt)2* on the clean face has a ring that lies on the slab, and holds its Mo by only one carbon, so it's well on the way to splitting.", "On the clean face, the new bond has already formed in the minimum before the top. DFT didn't follow the way there, so the barrier may be too low."]}, "run_times": ["a search for a fragment's layers with the learned potential PET-MAD (139 atoms): 3,742 s on 16 vCPUs (AMD EPYC).", "anneals by molecular dynamics, and relaxations with a learned potential, and not DFT (112 atoms): 107 s on one shared H100.", "relaxations with a learned potential, and not DFT (112 atoms): 1 s on one shared H100.", "rev-vdW-DF2 relaxation of a slab in our DFT code, 4 runs (112 atoms): 113 to 196 s each on 16 vCPUs (AMD EPYC).", "rev-vdW-DF2 single point on a slab in our DFT code, with a search for lower electronic states, 4 runs (112 to 150 atoms): 52 to 1,565 s each on 16 vCPUs (AMD EPYC, Intel Xeon).", "a search for a fragment's poses with the learned potential PET-MAD (136 atoms): 2,212 s on 16 vCPUs (Intel Xeon).", "a search for a step's saddles with the learned potential PET-MAD, 3 runs (137 to 150 atoms): 5,932 to 6,656 s each on 16 vCPUs (AMD EPYC, Intel Xeon).", "a search for a fragment's poses among spectators with the learned potential PET-MAD (149 atoms): 2,863 s on 16 vCPUs (Intel Xeon).", "rev-vdW-DF2 search for a saddle and its ends in our DFT code, with the learned potential PET-MAD choosing the steps, 2 runs (150 atoms): 6,002 to 8,928 s each on 16 vCPUs (AMD EPYC, Intel Xeon).", "r²SCAN+rVV10 single point on a slab in our DFT code, with a search for lower electronic states, 2 runs (112 to 150 atoms): 335 to 417 s each on 16 vCPUs (AMD EPYC, Intel Xeon).", "optB88-vdW single point on a slab in our DFT code, with a search for lower electronic states, 2 runs (112 to 150 atoms): 109 to 223 s each on 16 vCPUs (Intel Xeon).", "RPBE single point on a slab in our DFT code, with a search for lower electronic states, 2 runs (112 to 150 atoms): 57 to 103 s each on 16 vCPUs (AMD EPYC, Intel Xeon).", "rev-vdW-DF2 relaxation of a held top in our DFT code, with the learned potential PET-MAD choosing the steps (150 atoms): 864 s on 16 vCPUs (Intel Xeon).", "rev-vdW-DF2 force constants of an adsorbate by finite differences in our DFT code, 7 runs (150 atoms): 1,419 to 3,850 s each on 16 vCPUs (AMD EPYC, Intel Xeon)."]}